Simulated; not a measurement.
{"formula": "C10H16B2N2O2", "space_group": "C2/c", "property": "refractive index and optical absorption", "method": {"name": "r²SCAN+rVV10 by independent particles, moved to HSE06's gap, without excitons, local fields, phonons or spin–orbit coupling", "program": "dft", "known_error": "In our tests on three crystals of molecules or rare-gas atoms the refractive index was 6 to 9% too high, partly because their relaxed cells are denser than the measured ones."}, "notes": ["Local fields, which are strong in a molecule or a molecular ion, would lower the index most along its bonds, and can halve the birefringence, though they hardly changed a carbonate's.", "The onsets rest on HSE06's gap, which is too narrow in such crystals, and leave out excitons, which lower a real edge and so take back much of that error, or reverse it. In our two tests, that gap lay 0.3 and 0.4 eV above the measured edge of absorption.", "Coordinates of k are in the reciprocal axes of the conventional cell.", "The remaining notes are on the crystal's structure and ground state.", "In a crystal of molecules, the gap in r²SCAN+rVV10 was typically 35 to 45% narrower than by G₀W₀ in our tests."], "values": {"refractive_index_at_long_wavelengths": 1.71, "electronic_permittivity": 2.91, "refractive_index_at_589_nm": 1.75, "refractive_index_at_589_nm_by_polarisation": {"at 44° from a": 1.54, "at 42° from c": 1.8, "along b": 1.88}, "birefringence_at_long_wavelengths": 0.3, "birefringence_at_589_nm": 0.342, "abbe_number": 25, "onset_of_direct_absorption_at_1_per_μm_eV": 4.54, "onset_above_band_gap_eV": 0.05, "onset_of_direct_absorption_at_10_per_μm_eV": 4.77, "direct_absorption_at_589_nm_per_μm": 0, "efficiency_of_an_ideal_solar_cell_0.5_μm_thick_by_direct_absorption_percent": 0.0}, "structure": {"cell": {"a": 11.562, "b": 11.056, "c": 8.661, "beta": 91.4}, "sites": [["C", "8f", 0.0346, 0.0467, 0.1856], ["C", "8f", 0.0361, 0.2657, 0.1856], ["C", "8f", 0.0695, 0.1557, 0.1221], ["C", "8f", 0.1349, 0.3064, 0.7163], ["C", "8f", 0.215, 0.4371, 0.5236], ["H", "8f", 0.0618, 0.0376, 0.6341], ["H", "8f", 0.0845, 0.3062, 0.8206], ["H", "8f", 0.1026, 0.2357, 0.6374], ["H", "8f", 0.1249, 0.158, 0.0228], ["H", "8f", 0.1996, 0.3685, 0.4339], ["H", "8f", 0.2088, 0.4739, 0.9706], ["H", "8f", 0.1971, 0.0762, 0.429], ["H", "8f", 0.2246, 0.2842, 0.7486], ["B", "8f", 0.0555, 0.483, 0.1876], ["O", "8f", 0.0785, 0.3685, 0.1229], ["N", "8f", 0.1307, 0.4244, 0.6439]], "relaxed_in": "r²SCAN+rVV10", "starting_structure": "a measured one from the Crystallography Open Database"}, "ground_state": {"method": "r²SCAN+rVV10", "program": "dft", "energy_above_hull_meV_per_atom": 231, "magnetic_order": "none"}, "notes_on_the_results": {"notes": ["Every transition is moved up by 0.85 eV, which makes the least direct gap 4.51 eV, as in HSE06. That is also its band gap, to within 0.02 eV.", "The transition across r²SCAN+rVV10's least direct gap, at a point near k = (0, 0.49, 0), is weak: its Kane energy 2|p|²/m is 0.01 eV, as a mean over polarisations. The first transition at that point whose mean Kane energy is 1 eV or more lies 0.38 eV higher.", "Some polarisation reaches 1 per μm at 4.52 eV, and at 4.98 eV all of them do, a spread of 0.47 eV. The first polarisation lies along b and the last at 35° from a, 90° apart.", "Up to 12 eV, the mean ε₂, smoothed by 0.1 eV, has peaks of 3.3 at 4.9 eV, 3.1 at 5.4 eV, 2.5 at 6.3 eV and 1.8 at 9.6 eV.", "The remaining notes are on the crystal's structure and ground state.", "Its volume ends 6% smaller than in the measured structure from which it began. The calculation leaves out thermal and zero-point expansion."]}, "run_times": {"this_property": ["HSE06 single point with band energies (64 atoms, 12 k-points, bands at 5 k-points): 49 s on 16 vCPUs (Intel Xeon).", "r²SCAN+rVV10 single point with independent-particle optics (64 atoms, 32 k-points, 227 bands, k·p interpolation between the k-points): 38 s on 16 vCPUs (Intel Xeon).", "r²SCAN+rVV10 single point with independent-particle optics (64 atoms, 32 k-points, 1 k-point for the optics, 93 empty bands): 30 s on 16 vCPUs (Intel Xeon).", "Together these used 31 vCPU-minutes."]}}